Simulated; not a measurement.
{"formula": "Sc8AgGa2", "space_group": "C2/m", "property": "magnetic ground state among collinear orders", "method": {"name": "r²SCAN", "program": "dft", "known_error": "On metals with no moment on V to Ni or in an f shell in our tests, it told rightly whether a magnet has a net moment or is an antiferromagnet in 4 of 7, gave moments to 7 of 18 that have no magnetic order, and made weak magnets' moments several times too large. Its competing phases and elements may have used any of our builds. Put on one zero, their energies agreed within 0.13 meV per atom in nine of ten, but about one magnetic run in fifty ended in another state."}, "notes": ["The moments are spins alone, and a site's is that within a sphere whose radius is about 0.4 of its atom's shortest bond.", "A label such as Sc1 counts that element's sites, in the structure's order."], "caution": "Some of these results are doubtful; see the notes after them.", "values": {"magnetic_order": "antiferromagnetic", "kind_of_order_is_decided_in_this_method": true, "net_moment_μB_per_formula_unit": 0.0, "site_moments_μB": {"Sc1": [0.31, -0.31], "Sc2": [0.27, -0.27], "Sc3": [0.24, -0.24], "Sc4": [0.09, -0.09], "Ga": [0.04, -0.04]}, "list_of_orders": [{"order": "the ground state's order (spins opposed in all of the Sc1–Sc1 pairs at 3.29 Å, none of the Sc1–Sc2 pairs at 3.66 Å, all at 4.52 Å and all of the Sc2–Sc2 pairs at 5.64 Å)", "energy_meV_per_magnetic_atom": -5.8}, {"order": "parallel spins (0.2 μB on only 2/3 of the Sc)", "energy_meV_per_magnetic_atom": 0}, {"order": "spins opposed in all of the Sc1–Sc1 pairs at 3.29 Å, all of the Sc1–Sc2 pairs at 3.66 Å, all at 4.52 Å and none of the Sc2–Sc2 pairs at 5.64 Å (0.3 μB on only 1/3 of the Sc)", "energy_meV_per_magnetic_atom": 2.7}]}, "structure": {"cell": {"a": 17.139, "b": 4.605, "c": 6.367, "beta": 104.51}, "sites": [["Sc", "4i", 0.0933, 0, 0.4708], ["Sc", "4i", 0.1618, 0, 0.971], ["Sc", "4i", 0.2938, 0, 0.688], ["Sc", "4i", 0.4746, 0, 0.2344], ["Ag", "2a", 0, 0, 0], ["Ga", "4i", 0.3141, 0, 0.2664]], "relaxed_in": "r²SCAN", "starting_structure": "a calculated one from the Alexandria database"}, "ground_state": {"method": "r²SCAN", "program": "dft", "energy_above_hull_meV_per_atom": 80}, "notes_on_the_results": {"notes": ["By their coarse meshes of k-points, the list's energies can be several meV off.", "Spins are parallel out to 3.23 Å, and opposed in all of the Sc1–Sc1 pairs at 3.31 Å and in none of the Sc1–Sc3 pairs at 3.32 Å. DFT often gives a metal weak moments that the real one lacks, so this one's may not be real.", "This is the lowest state found from 27 collinear starts. The list's distances and energies, per magnetic atom, are from rougher runs with fewer k-points, on the structure relaxed from parallel spins. With the two compared states relaxed and with the full k-points, this state lies 6.9 meV per magnetic atom below parallel spins. The list leaves out further states, from +3.2 up. The atoms that count as magnetic here are 3/4 of the Sc."]}}